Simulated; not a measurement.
{"formula": "Na4CoIr3S8", "space_group": "R-3m", "property": "electric field gradients and quadrupole couplings", "method": {"name": "r²SCAN", "program": "dft", "known_error": "These runs use's own PAW data, which differ from the ground state's."}, "notes": ["The gradients are for atoms at rest. Vzz is the tensor's principal value of largest size. A coupling is the size of eQVzz/h, for the isotope's tabulated quadrupole moment Q (Stone, IAEA, INDC(NDS)-0833, 2021). A site's number counts its element's sites in the structure's order.", "Spin–orbit coupling is left out, which can move the gradients at and beside Ir. In our tests it moved some heavy elements' by next to nothing, and Bi's in Bi₂Se₃ by over half."], "structure": {"cell": {"a": 7.19, "c": 18.648}, "sites": [["Na", "3a", 0, 0, 0], ["Na", "9e", 0.5, 0, 0], ["Co", "3b", 0, 0, 0.5], ["Ir", "9d", 0.5, 0, 0.5], ["S", "6c", 0, 0, 0.2297], ["S", "18h", 0.1625, 0.8375, 0.5622]], "relaxed_in": "r²SCAN", "starting_structure": "a calculated one from the Alexandria database"}, "values": {"sites": {"Na1": {"Vzz_1e21_V_per_m2": -0.148, "asymmetry": 0.0, "isotope": "23Na", "quadrupole_coupling_size_MHz": 0.372, "highest_NQR_line_MHz": 0.186}, "Na2": {"Vzz_1e21_V_per_m2": -0.187, "asymmetry": 0.18, "isotope": "23Na", "quadrupole_coupling_size_MHz": 0.469, "highest_NQR_line_MHz": 0.236}, "Co": {"Vzz_1e21_V_per_m2": 1.8, "asymmetry": 0.0, "isotope": "59Co", "quadrupole_coupling_size_MHz": 18.3, "highest_NQR_line_MHz": 3.92}, "Ir": {"Vzz_1e21_V_per_m2": 10.7, "asymmetry": 0.61, "Vzz_axis": "along c", "isotope": "191Ir", "quadrupole_coupling_size_MHz": 210, "highest_NQR_line_MHz": 111}, "S1": {"Vzz_1e21_V_per_m2": -5.2, "asymmetry": 0.0, "isotope": "33S", "quadrupole_coupling_size_MHz": 8.72, "highest_NQR_line_MHz": 4.36}, "S2": {"Vzz_1e21_V_per_m2": -4.82, "asymmetry": 0.37, "isotope": "33S", "quadrupole_coupling_size_MHz": 8.09, "highest_NQR_line_MHz": 4.13}}}, "ground_state": {"method": "r²SCAN", "program": "dft", "energy_above_hull_meV_per_atom": 19, "magnetic_order": "none"}, "notes_on_the_results": {"notes": ["By Löwdin's projections in the DFT code, Ir's d orbitals hold 7.85 electrons, and dxy + dx²−y² − (dxz + dyz)/2 − dz² is −0.10, with z along the axis of Vzz. These counts move charge from anions to cations, so they compare only between sites with like neighbours, and to about 0.03 electron. A positive imbalance makes Vzz more positive, but uneven p orbitals, which aren't counted, often outweigh it.", "The gradient at Ir is less sure than the known error says.", "The remaining notes are on the crystal's structure and ground state.", "At its size, the gap in r²SCAN is typically 20 to 40% too narrow, by our tests, and can be under half the real one."]}, "run_times": {"this_property": ["r²SCAN single point with electric field gradients (16 atoms, 162 k-points): 17 s on 4 vCPUs (Intel Xeon).", "r²SCAN single point (16 atoms, 162 k-points): 32 s on 4 vCPUs (Intel Xeon).", "Together these used 3.3 vCPU-minutes."]}}